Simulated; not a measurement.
{"formula": "AlH3", "space_group": "Pnnm", "property": "spin–orbit splittings at the band edges", "method": {"name": "r²SCAN with spin–orbit coupling", "program": "dft", "known_error": "In our tests on 11 semiconductors with no atom heavier than tellurium, r²SCAN's split-off energies were typically 5% under the measured ones (in Carrier and Wei, arXiv:cond-mat/0403409), while its gaps are usually too narrow, and its spin splittings have had only one test against measurement (Sakano et al., arXiv:1205.3005)."}, "notes": ["The bands, and so the gap, were made self-consistent with spin–orbit coupling, with no atom moved.", "The crystal has an inversion, which with time reversal keeps every level twofold, so no band's spins are split.", "Coordinates of k are in the reciprocal axes of the conventional cell.", "The remaining notes are on the crystal's structure and ground state.", "A real form can lie above another if it is made at high pressure or temperature. DFT can also misrank two forms, as r²SCAN puts rutile above anatase, and hcp Co above bcc.", "The gap in r²SCAN is typically 20 to 30% too narrow, by our tests."], "structure": {"cell": {"a": 5.383, "b": 7.342, "c": 5.753}, "sites": [["Al", "2a", 0, 0, 0], ["Al", "4g", 0.2882, 0.4138, 0], ["H", "2c", 0, 0.5, 0], ["H", "4g", 0.1768, 0.1982, 0], ["H", "4g", 0.4009, 0.6377, 0], ["H", "8h", 0.2017, 0.9148, 0.2017]], "relaxed_in": "r²SCAN", "starting_structure": "a measured one from the Crystallography Open Database"}, "values": {"r²SCAN_gap_without_the_coupling_eV": 3.86, "r²SCAN_gap_with_the_coupling_eV": 3.86, "valence_top_at": "near k = (0.46, 0, 0)", "conduction_bottom_at": "near k = (0.27, 0, 0)", "valence_spin_splitting_meV": 0, "valence_spin_splitting_coefficient_α_eV_Å": 0, "conduction_spin_splitting_meV": 0, "conduction_spin_splitting_coefficient_α_eV_Å": 0}, "measured": ["Measured on AlH3 (R-3c): optical gap 3.72 eV (powder, UV-vis diffuse reflectance absorption edge)."], "ground_state": {"method": "r²SCAN", "program": "dft", "energy_above_hull_meV_per_atom": 15, "magnetic_order": "none"}, "notes_on_the_results": {"notes": ["Without the coupling, neither edge is a threefold level that lies clear of the other bands, so no split-off energy is given.", "The remaining notes are on the crystal's structure and ground state.", "The crystal lies 15 meV per atom above another structure of this formula, one from the Materials Project in space group R-3c."]}, "run_times": {"this_property": ["r²SCAN+SOC single point with band energies (24 atoms, 54 k-points, with a search for the band edges over many further k-points): 6 s on 16 vCPUs (AMD EPYC)."]}}